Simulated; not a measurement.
{"fragment": "EtCp", "formula": "C7H9", "covered_by": "Si*, 18 in the cell, or 15.6 a nm²", "abbreviations": {"EtCp": "ethylcyclopentadienyl, C7H9"}, "face": "NiSi₂(111)", "about": "Part of a network of reactions for the thermal atomic layer deposition of NiSi2 on itself. The slab was cut from the crystal at rev-vdW-DF2's lattice (a = 5.437 Å), and is 10.9 Å thick, with its lowest 50% of atoms held and Si outermost. In rev-vdW-DF2 it had the lowest surface energy of 18 endings of 9 low-index faces that aren't polar, each in its smallest cell, at chemical potentials midway between those of the film's equilibria with its two neighbouring solids. In rev-vdW-DF2's tests of this slab with Cl, CO and an adatom, a finer k-mesh than the energies' moved an energy of adsorption by up to 0.02 eV (2.5%), a wider cell (where the site was the same) by 0.009 eV (1.1%), and more held layers by 0.01 eV (1.2%), where the percentages are of those energies' mean size.", "method": "Plane-wave PAW DFT in our DFT code. rev-vdW-DF2 made the structures and vibrations, from starts that learned potentials proposed, and r²SCAN+rVV10, optB88-vdW and RPBE are single points on those structures. optB88-vdW is close kin to rev-vdW-DF2, so their agreement shows little. RPBE has no dispersion, so it binds large fragments too weakly, to the slab and to each other. A star marks what is adsorbed. Energies are electronic, with no zero-point energy unless they say so. PET-MAD ran with D3 dispersion. The slab is Ni36Si72, with its lowest 54 atoms held, in a cell of 1.15 nm² by 32.5 Å, with a dipole correction. Its k-mesh is 2×2 shifted for structures and 3×3 shifted for energies, which are extrapolated from a Gaussian smearing of 0.2 eV. Each energy had a search for lower electronic states. rev-vdW-DF2's also tested for a magnet, and the other methods have spin only where it found one. In a bond or a structure the slab's atoms are marked (s) and the layer's (l), and z is from the slab's highest atom under the layer alone. Atoms count as bonded within 1.22 times the sum of their covalent radii plus 0.1 Å, and hollows of different stacking aren't told apart. Wavenumbers are with the slab held still, so by the reduced mass the stretch of a bond to one of its atoms is too low, by up to about half where that atom is much the lighter. The layer is held still too, so the stretch of a heavy atom's bond to one of its light atoms can be several times too low. The layer serves as the surface. Its atoms stay near their places in the lowest arrangement found in which all touch the slab, and none of the slab's moves by over about 1.8 Å. Each energy is taken against that layer alone. Whatever the equation names is added to the whole layer. Whether such a layer would form, or last at a process's temperature, isn't tested here.", "the_layer_alone_in_rev-vdW-DF2": {"copies_by_their_bonds": {"Si to 1 Ni and 3 Si": 9, "Si to 1 Si": 9}, "contacts_of_bonding_length_between_copies": {"Si–Si": 27}}, "known_errors": ["Against 9 binding energies of H, O and small molecules on Ru, Rh and Ir, derived from measurements, the mean absolute error was 0.33 eV (29% of the mean size) in rev-vdW-DF2, 0.49 (43%) in r²SCAN+rVV10, 0.33 (29%) in optB88-vdW and 0.29 (25%) in RPBE. In rev-vdW-DF2, all of them were too strong. RPBE's error is mostly that of NH₃ and two alkanes, which it binds too weakly or not at all. In rev-vdW-DF2, 7 differences between them of over 0.2 eV (0.61 on average) were 25% off, and 100% had the right sign. So rev-vdW-DF2 missed our pass mark (0.2 eV and 25%, with differences under 50% off and 85% right in sign). Trends between faces are barely tested. No measured case had a halogen, a precursor or a large ligand, or was on Mo or a compound.", "That check is of clean faces. Among spectators only two values were checked, water's binding among O on Ru and CO's barrier to burning among O on Rh (with 0.44 of a layer, against the measured 0.5), and the mean absolute error was 0.18 eV (20% of the mean size) in rev-vdW-DF2, 0.33 (37%) in r²SCAN+rVV10, 0.18 (21%) in optB88-vdW and 0.27 (30%) in RPBE. These are too few for a pass.", "A lower arrangement may exist. A fragment that is no step's reactant has seldom had such a start.", "Of 161 random states and tops on covered faces, a search twice as long from another seed found one lower by over 0.1 eV for 29 (18%), by 1.12 eV at most, and only a higher one for 25. It found one for 1 of the 2 that had none.", "In 14 random cases with no spin in the narrower cells, VASP's r²SCAN+rVV10 gave the saddles' heights over their two ends within 0.008 eV of this program's on average (1.0% of their mean size), and 0.04 eV at worst."], "search": "The learned potential PET-MAD relaxed 112 starts, and then 96 changes to the lowest. Another learned potential relaxed the lowest again, with more starts. DFT relaxed 5 of the proposed structures.", "reaction": "7 CH4(g) → (EtCp)* + 9.5 H2(g)", "its_energy_eV": {"covered": {"rev-vdW-DF2": 5.84, "r²SCAN+rVV10": 6.64, "optB88-vdW": 5.52, "RPBE": 7.68, "range": "2.16 eV, 34% of their mean size (1.12 eV without RPBE)", "signs": "agree"}, "clean": {"rev-vdW-DF2": 6.15, "r²SCAN+rVV10": 6.98, "optB88-vdW": 6.03, "RPBE": 8.03}}, "rise_from_the_clean_face_eV": {"rev-vdW-DF2": -0.31, "r²SCAN+rVV10": -0.34, "optB88-vdW": -0.51, "RPBE": -0.35, "range": "0.20 eV, 53% of their mean size (0.20 eV without RPBE)", "signs": "agree"}, "in_rev-vdW-DF2": {"bonded": "C to 1 Si", "bonded_on_the_clean_face": "C to 1 Si", "bonds_to_the_slab_Å": {"C13–Si(l)": [1.94]}, "own_bonds_Å": {"C1–C5": 1.52, "C5–C8": 1.5, "C8–C9": 1.46, "C9–C11": 1.36, "C11–C13": 1.49, "C8–C15": 1.37, "C13–C15": 1.49}, "bader_charge_e": -0.61, "bader_charges_e": {"C1": 0.03, "C5": 0.06, "C8": -0.03, "C9": -0.05, "C11": -0.07, "C13": -0.6, "C15": -0.08}, "work_function_eV": {"the_layer_alone": 4.77, "with_it": 4.23}, "structure_Å": "C1 0.00 0.00 6.18; H2 -0.32 -0.68 6.99; H3 -0.53 -0.31 5.26; H4 -0.34 1.01 6.43; C5 1.51 -0.03 5.99; H6 2.02 0.32 6.91; H7 1.81 0.69 5.21; C8 2.07 -1.38 5.64; C9 3.50 -1.65 5.56; H10 4.28 -0.91 5.74; C11 3.70 -2.95 5.22; H12 4.66 -3.46 5.09; C13 2.38 -3.59 4.98; H14 2.22 -4.60 5.40; C15 1.40 -2.53 5.33; H16 0.32 -2.67 5.30; Si(l) 2.31 -3.74 3.05"}, "notes_on_the_results": {"doubts": ["(EtCp)* moves an atom of the slab or the layer by 1.39 Å, so it doesn't simply lie on the face as that was cut."]}, "run_times": ["a search for a fragment's layers with the learned potential PET-MAD (129 atoms): 3,088 s on 16 vCPUs (AMD EPYC).", "anneals by molecular dynamics, and relaxations with a learned potential, and not DFT (126 atoms): 99 s on one shared H100.", "relaxations with a learned potential, and not DFT, 2 runs (126 to 142 atoms): 1 to 28 s each on one shared H100.", "rev-vdW-DF2 relaxation of a slab in our DFT code, 7 runs (126 to 142 atoms): 75 to 705 s each on 16 vCPUs (AMD EPYC, Intel Xeon).", "rev-vdW-DF2 single point on a slab in our DFT code, with a search for lower electronic states, 4 runs (126 to 142 atoms): 61 to 525 s each on 16 vCPUs (AMD EPYC, Intel Xeon).", "a search for a fragment's poses with the learned potential PET-MAD (142 atoms): 1,652 s on 16 vCPUs (AMD EPYC).", "r²SCAN+rVV10 single point on a slab in our DFT code, with a search for lower electronic states, 2 runs (126 to 142 atoms): 252 to 257 s each on 16 vCPUs (AMD EPYC).", "optB88-vdW single point on a slab in our DFT code, with a search for lower electronic states, 2 runs (126 to 142 atoms): 178 to 232 s each on 16 vCPUs (Intel Xeon).", "RPBE single point on a slab in our DFT code, with a search for lower electronic states, 2 runs (126 to 142 atoms): 45 to 64 s each on 16 vCPUs (AMD EPYC).", "rev-vdW-DF2 force constants of an adsorbate by finite differences in our DFT code, 3 runs (142 atoms): 550 to 910 s each on 16 vCPUs (AMD EPYC, Intel Xeon)."]}